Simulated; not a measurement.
{"reaction": "[Zn(H₂O)₆]²⁺ + C₂O₄²⁻ ⇌ [Zn(C₂O₄)(H₂O)₄] + 2 H₂O", "what": "Binding of C₂O₄²⁻, to give Zn(II) with 1 × oxalate, at a net charge of 0", "ligand": {"name": "oxalate", "as_a_neutral_molecule": "C₂H₂O₄", "SMILES_without_its_movable_protons,_and_with_its_donors_numbered": "[O-:1]C(=[O:2])C([O-:3])=[O:4]"}, "about": "An equilibrium in water at 25 °C and infinite dilution, of the sort that decides what wet etches, cleans and polishes dissolve and keep in solution. A complex here has one central atom, and is given in its lowest form found, with whatever number of bound waters that has. Ions and ligands are crossed to fill series, so many of these species would really precipitate, polymerise or react further, or form too slowly to be seen, and none of that is considered.", "series": ["Binding of C₂O₄²⁻, to give M(II) with 1 × oxalate, at a net charge of 0", "Binding of L, with a charge of −2, to give Zn(II) with 1 × L, at a net charge of 0", "Binding of C₂O₄²⁻, to give Zn(II) with n × oxalate, at a net charge of +2 − 2n"], "method": {"solvent": "There are two models of the water, both inside a continuum. The fuller one gives each solute 12 explicit outer waters, beyond any that are bound to its centre. The other has no outer waters. The continuum has no hydrogen bonds, and hydrates small or highly charged ions too weakly, so without outer waters a reaction that neutralises charge is often too favourable by many powers of ten.", "structures": "The learned potential OrbMol-v2, with a cheap continuum and corrections from DFT, searched the number of bound waters, the donors, the protons' places, the shape and the conformation. The lowest forms were then relaxed in B3LYP-D4 by PySCF, in C-PCM water with SMD's radii, with def2-SVP on H to F, def2-TZVP on heavier atoms (less the main groups' f functions), and diffuse functions on N, chalcogens and halogens. They were ranked by their free energy in ωB97M-V, the main method, less 8 kJ/mol for each bound water, which is our estimate of its gain from outer waters. The lowest was given outer waters, as were any close second and any likely form with one or two more bound waters, which may last only among outer ones. The lowest of those was then taken, by that method and the potential's vibrations, or by DFT's own where those were in doubt. It's used in every method. The model with no outer waters uses the form from which that cluster was begun, which needn't be its own lowest. Except under its clusters, a species is described below as it is with no outer waters.", "outer_waters": "The learned potential searched about 250 arrangements of the outer waters on that form, and B3LYP-D4 relaxed the whole of the likeliest cluster in which the solute keeps its protons and ligands. Its vibrations are from one-sided differences of DFT's forces, less the potential's estimate of their anharmonic error. A solute X has the chemical potential of X(H₂O)₁₂, less that of (H₂O)₁₂ at a twelfth of the liquid's concentration. One minimum so stands for the liquid's many arrangements. Bound waters may come off as it relaxes, which leaves more than 12 outer ones, and those further ones are subtracted at water's own chemical potential. The solute's conformation isn't searched again among the waters, so it may keep an inner hydrogen bond that they would really open. A free ligand, or an ion with only water's ligands, usually has the mean of two or three independent searches. Any CCSD(T) value with outer waters is ωB97M-V's, plus what CCSD(T) changes in the reaction without them, in which each proton is for this counted as H₃O⁺ less H₂O. There is none if a species has another form among the waters.", "free_energies": "All methods share the terms for nuclear motion: a rigid rotor with B3LYP-D4's unscaled harmonic vibrations, from differences of its forces, with Grimme's free-rotor entropy for modes under about 100 cm⁻¹. Small imaginary wavenumbers, which waters' nearly free turns often give, count as real. The terms include the spin's multiplicity and the symmetry number, which for a complex and its clusters is that of its donors on the nearest ideal polyhedron, halved if it's chiral and its ligand isn't. A linear complex has the whole molecule's, if that is larger. Other forms, conformers and orbital degeneracy aren't counted. Solutes are at 1 mol/L, and water is the pure liquid.", "energies": "Final energies are single points by PySCF, in the def2-TZVPD basis with density fitting, in SMD's continuum of water at 25 °C, with SMD18's radii for Br and I and at least 2 Å for each metal. Elements past Kr have def2's scalar-relativistic core potentials, and there is no other relativity, no spin–orbit coupling and no counterpoise correction. The second continuum is C-PCM, with 1.2 times the van der Waals radii (1.32 Å for H, and at least 2.4 Å for metals) and no surface tensions. The values in a vacuum are on the same structures. There most ions with two or more negative charges don't bind their last electrons, which only the basis holds in. CCSD(T) is a composite estimate of its basis limit in a vacuum, with ωB97M-V's solvation energy added: Hartree–Fock in quadruple zeta, MP2's correlation extrapolated from triple and quadruple zeta (both by PySCF), and Psi4's DLPNO-CCSD(T) less its local MP2 in triple zeta, with its normal cut-offs, but for a tight one on pairs and looser ones on triples. The bases are jun-cc-pV(n+d)Z for H, B to F and Al to Cl, cc-pwCVnZ for the d block, and aug-cc-pwCVnZ less its highest diffuse shell for the heavier p block, with core potentials from Cu on. The d block's outer cores and the heavier p block's d shells are correlated, and other cores are frozen. On 14 small reactions of ours, the local approximation was 0.014 eV (0.6% of their mean size) from canonical CCSD(T) on average, and at most 0.04 eV (3%), and bound every complex a little too weakly.", "water": "With outer waters, a water molecule's chemical potential is the step from (H₂O)₁₂ to (H₂O)₁₃, by the means of about 16 searches of each. Without them, it's that of one molecule in the continuum, at 55.34 mol/L.", "properties": "Charges, spins and Wiberg's bond orders are of ωB97M-V's orbitals in SMD, in intrinsic atomic orbitals that are built on the free atoms' Hartree–Fock orbitals. The frontier levels are that calculation's too, where the lowest empty one is often a diffuse state, and the dipole is about the centre of mass.", "tests": "Of 464 species that were searched again with twice the starts, 13 came out over 14 kJ/mol lower with outer waters, which is 2.5 powers of ten in a constant, and 13 as much higher. The largest fall was 25 kJ/mol. Of 925 searches of outer waters on ions that had several, 1 ended over 25 kJ/mol above their middle one, or the lower of two. Such a stray is left out, but wouldn't be noticed in a complex with a ligand, which nearly always has only one. In 189 reactions with no outer waters, ωB97M-V/def2-QZVPPD was 2.9 kJ/mol from the main method on average (4.2% of their free energies' mean size). In 189 reactions with no outer waters, ωB97M-V by Psi4 was 0.9 kJ/mol from the main method on average (1.3% of their free energies' mean size).", "runs": "The runs below include those on rival forms, whose warnings needn't apply to the forms that are used."}, "results": [{"model": "with 12 outer waters", "equation": "[Zn(H₂O)₆]²⁺ + C₂O₄²⁻ ⇌ [Zn(C₂O₄)(H₂O)₄] + 2 H₂O", "known_error": "Against 553 binding constants that were measured, or follow from measured constants, ωB97M-V's values with 12 outer waters were 2.5 powers of ten off on average (50% of their mean size), with a mean error of +1.8. The other methods' average misses were: PBE0-D3(BJ) 3.3, r²SCAN-D4 2.9, CCSD(T) 2.5 (on 131). Between like-charged cases that differ only in the ion or the ligand, the 2741 changes were off by 67% of their measured mean size, and 92% of the 1754 of a power of ten or more had the right sign. Within one oxidation state, the 2708 changes were off by 67% of their measured mean size, and 92% of the 1736 of a power of ten or more had the right sign. The check of ωB97M-V, whose marks were 2 powers of ten, 50% and 85%, was missed. For the 172 with a ligand that we class, like this one, as binding by two donors, the mean error was +2.3, with a standard deviation of 1.8. For the 77 with this case's charges, the mean error was +2.1, with a standard deviation of 2.1. For the 45 with this ion, the mean error was +2.7, with a standard deviation of 2.1. For the 9 with this ligand, the mean error was +1.9, with a standard deviation of 1.5.", "scatter": "Independent searches of one solute's outer waters scatter by about 6 kJ/mol, which here is a standard deviation of about 1.3 in the value.", "log₁₀ K of binding": {"ωB97M-V": 6.1, "PBE0-D3(BJ)": 6.7, "r²SCAN-D4": 6.1, "CCSD(T)": 7.8}, "agreement": "The 4 methods agree in sign, and span 1.7, or 28% of ωB97M-V's value. They share the structures and the model of the water, whose errors aren't in that spread."}, {"model": "with no outer waters", "equation": "[Zn(H₂O)₆]²⁺ + C₂O₄²⁻ ⇌ [Zn(C₂O₄)(H₂O)₄] + 2 H₂O", "known_error": "Against 553 binding constants that were measured, or follow from measured constants, ωB97M-V's values with no outer waters were 9.3 powers of ten off on average (185% of their mean size), with a mean error of +9.3. The other methods' average misses were: PBE0-D3(BJ) 10.0, r²SCAN-D4 10.1, LC-ωPBE-D3(BJ) 10.4, CCSD(T) 9.1 (on 188). Between like-charged cases that differ only in the ion or the ligand, the 2741 changes were off by 121% of their measured mean size, and 93% of the 1754 of a power of ten or more had the right sign. Within one oxidation state, the 2708 changes were off by 120% of their measured mean size, and 93% of the 1736 of a power of ten or more had the right sign. The check of ωB97M-V, whose marks were 2 powers of ten, 50% and 85%, was missed. For the 172 with a ligand that we class, like this one, as binding by two donors, the mean error was +9.8, with a standard deviation of 4.6. For the 77 with this case's charges, the mean error was +10.2, with a standard deviation of 3.4. For the 45 with this ion, the mean error was +8.0, with a standard deviation of 5.3. For the 9 with this ligand, the mean error was +8.8, with a standard deviation of 1.9.", "log₁₀ K of binding": {"ωB97M-V": 13.4, "PBE0-D3(BJ)": 13.0, "r²SCAN-D4": 13.2, "LC-ωPBE-D3(BJ)": 13.7, "CCSD(T)": 15.1}, "agreement": "The 5 methods agree in sign, and span 2.1, or 16% of ωB97M-V's value. They share the structures and the model of the water, whose errors aren't in that spread.", "in_another_continuum": {"ωB97M-V in C-PCM": 18.7}}], "free_energy's_parts_kJ_per_mol": {"ωB97M-V energy in a vacuum": -1520.4, "ωB97M-V SMD solvation": 1452.6, "B3LYP-D4 nuclear motion, with spin and symmetry": -8.6, "total with no outer waters": -76.5, "ωB97M-V change to the model with outer waters": 41.8, "total with 12 outer waters": -34.6}, "species": [{"species": "[Zn(H₂O)₆]²⁺", "spin": "singlet", "coordination_number": 6, "shape": "octahedral", "bonds_to_the_centre": [{"donor": "H₂O", "B3LYP-D4_lengths_Å": [2.12, 2.12, 2.121, 2.125, 2.128, 2.128], "ωB97M-V_bond_orders": [0.11, 0.11, 0.11, 0.11, 0.11, 0.11]}], "ωB97M-V_charges_e": {"Zn": 1.58, "H₂O, on average": 0.07}, "most_positive_proton": {"on": "O", "ωB97M-V_charge_e": 0.436, "B3LYP-D4_bond_length_Å": 0.971}, "ωB97M-V_levels_eV": {"highest filled": -12.048, "lowest empty": 0.319}, "ωB97M-V_dipole_D": 6.14, "ωB97M-V_SMD_solvation_energy_kJ_per_mol": -912.2, "CCSD_T1_diagnostic": 0.0096, "B3LYP-D4_zero_point_energy_kJ_per_mol": 382.4, "B3LYP-D4_symmetric_stretch_of_the_bonds_to_the_centre_cm⁻¹": 347, "symmetry_number": 24, "searched": {"relaxations by the learned potential": 264, "constitutions ranked by DFT": 9, "forms that DFT began to relax": 6}, "other_forms": [{"form": "[Zn(H₂O)₅]²⁺", "spin": "singlet", "shape": "trigonal bipyramidal", "donors": {"H₂O": 5}, "free_energy_above_it_with_no_outer_waters_kJ_per_mol": {"ωB97M-V": 15.4, "PBE0-D3(BJ)": 12.4, "r²SCAN-D4": 18.5, "LC-ωPBE-D3(BJ)": 10.0}}], "its_clusters_with_outer_waters": [{"hydrogen_bonds_given_to_the_outer_waters": 12, "hydrogen_bonds_taken_from_them": 5, "ωB97M-V_charge_on_them_e": 0.56, "B3LYP-D4_bonds_to_the_centre_Å": {"H₂O": [2.102, 2.126, 2.15, 2.161, 2.169, 2.171]}, "ωB97M-V_chemical_potential_less_that_with_no_outer_waters_kJ_per_mol": -14.2}, {"hydrogen_bonds_given_to_the_outer_waters": 12, "hydrogen_bonds_taken_from_them": 5, "ωB97M-V_charge_on_them_e": 0.54, "B3LYP-D4_bonds_to_the_centre_Å": {"H₂O": [2.125, 2.137, 2.139, 2.141, 2.162, 2.184]}, "ωB97M-V_chemical_potential_less_that_with_no_outer_waters_kJ_per_mol": -15.3}, {"hydrogen_bonds_given_to_the_outer_waters": 11, "hydrogen_bonds_taken_from_them": 4, "ωB97M-V_charge_on_them_e": 0.56, "B3LYP-D4_bonds_to_the_centre_Å": {"H₂O": [2.119, 2.123, 2.126, 2.138, 2.162, 2.198]}, "ωB97M-V_chemical_potential_less_that_with_no_outer_waters_kJ_per_mol": -17.9}]}, {"species": "C₂O₄²⁻", "spin": "singlet", "ωB97M-V_most_negative_donor's_charge_e": -0.78, "ωB97M-V_levels_eV": {"highest filled": -8.676, "lowest empty": 1.176}, "ωB97M-V_dipole_D": 0.0, "ωB97M-V_SMD_solvation_energy_kJ_per_mol": -932.7, "CCSD_T1_diagnostic": 0.0196, "B3LYP-D4_zero_point_energy_kJ_per_mol": 61.3, "symmetry_number": 4, "searched": {"relaxations by the learned potential": 176, "constitutions ranked by DFT": 1, "forms that DFT began to relax": 2}, "its_clusters_with_outer_waters": [{"hydrogen_bonds_given_to_the_outer_waters": 0, "hydrogen_bonds_taken_from_them": 8, "ωB97M-V_charge_on_them_e": -0.58, "ωB97M-V_chemical_potential_less_that_with_no_outer_waters_kJ_per_mol": -24.8}, {"hydrogen_bonds_given_to_the_outer_waters": 0, "hydrogen_bonds_taken_from_them": 8, "ωB97M-V_charge_on_them_e": -0.53, "ωB97M-V_chemical_potential_less_that_with_no_outer_waters_kJ_per_mol": -19.6}, {"hydrogen_bonds_given_to_the_outer_waters": 0, "hydrogen_bonds_taken_from_them": 8, "ωB97M-V_charge_on_them_e": -0.59, "ωB97M-V_chemical_potential_less_that_with_no_outer_waters_kJ_per_mol": -25.5}]}, {"species": "[Zn(C₂O₄)(H₂O)₄]", "spin": "singlet", "coordination_number": 6, "shape": "octahedral", "opposite_each_other": ["H₂O and H₂O", "H₂O and carboxyl O of C₂O₄", "H₂O and carboxyl O of C₂O₄"], "bonds_to_the_centre": [{"donor": "carboxyl O of C₂O₄", "B3LYP-D4_lengths_Å": [2.065, 2.068], "ωB97M-V_bond_orders": [0.13, 0.13]}, {"donor": "H₂O", "B3LYP-D4_lengths_Å": [2.134, 2.135, 2.169, 2.18], "ωB97M-V_bond_orders": [0.11, 0.11, 0.1, 0.1]}], "ωB97M-V_charges_e": {"Zn": 1.57, "C₂O₄": -1.82, "H₂O, on average": 0.06}, "most_positive_proton": {"on": "O", "ωB97M-V_charge_e": 0.434, "B3LYP-D4_bond_length_Å": 0.971}, "ωB97M-V_levels_eV": {"highest filled": -9.68, "lowest empty": 0.466}, "ωB97M-V_dipole_D": 25.57, "ωB97M-V_SMD_solvation_energy_kJ_per_mol": -330.6, "CCSD_T1_diagnostic": 0.014, "B3LYP-D4_zero_point_energy_kJ_per_mol": 323.4, "symmetry_number": 2, "searched": {"relaxations by the learned potential": 660, "constitutions ranked by DFT": 72, "forms that DFT began to relax": 15}, "other_forms": [{"form": "[Zn(C₂O₄)(H₂O)₃]", "spin": "singlet", "shape": "trigonal bipyramidal", "donors": {"carboxyl O of C₂O₄": 2, "H₂O": 3}, "free_energy_above_it_with_no_outer_waters_kJ_per_mol": {"ωB97M-V": 1.7, "PBE0-D3(BJ)": -2.2, "r²SCAN-D4": 4.0, "LC-ωPBE-D3(BJ)": -4.3}}, {"form": "[Zn(C₂O₄)(H₂O)₂]", "spin": "singlet", "shape": "tetrahedral", "donors": {"carboxyl O of C₂O₄": 2, "H₂O": 2}, "free_energy_above_it_with_no_outer_waters_kJ_per_mol": {"ωB97M-V": 22.3, "PBE0-D3(BJ)": 15.4, "r²SCAN-D4": 28.6, "LC-ωPBE-D3(BJ)": 10.9}}], "B3LYP-D4_harmonic_wavenumbers_cm⁻¹": "42 45 47 71 76 98 99 114 121 122 136 143 155 160 203 210 250 279 292 326 354 403 422 429 438 494 512 534 540 556 572 579 775 858 894 1331 1435 1579 1580 1583 1590 1655 1656 3748 3750 3751 3753 3822 3825 3827 3828", "B3LYP-D4_atoms_Å": "Zn 0.000 0.000 0.000; O -1.815 0.814 -0.566; C -1.716 1.762 -1.414; O -2.662 2.403 -1.895; C -0.248 2.121 -1.865; O 0.679 1.429 -1.327; O -0.083 3.029 -2.693; O 1.959 -0.668 0.518; O 0.211 1.278 1.753; O -0.919 -1.449 1.271; O -0.060 -1.522 -1.544; H 2.096 -0.821 1.467; H 2.220 -1.497 0.084; H -0.648 1.601 2.071; H 0.721 2.081 1.556; H -1.887 -1.374 1.294; H -0.638 -1.390 2.198; H 0.362 -2.364 -1.305; H 0.381 -1.240 -2.362", "its_clusters_with_outer_waters": [{"hydrogen_bonds_given_to_the_outer_waters": 7, "hydrogen_bonds_taken_from_them": 6, "ωB97M-V_charge_on_them_e": 0.09, "B3LYP-D4_bonds_to_the_centre_Å": {"carboxyl O of C₂O₄": [2.101, 2.119], "H₂O": [2.132, 2.138, 2.142, 2.153]}, "ωB97M-V_chemical_potential_less_that_with_no_outer_waters_kJ_per_mol": -15.4}], "the_first_cluster's_B3LYP-D4_atoms_Å": "Zn 0.000 0.000 0.000; O -2.001 0.694 -0.082; C -2.170 1.822 -0.643; O -3.251 2.419 -0.770; C -0.867 2.486 -1.205; O 0.194 1.798 -1.070; O -0.936 3.615 -1.718; O 2.069 -0.534 -0.050; O 0.420 1.088 1.810; O -0.598 -1.724 1.121; O -0.191 -1.056 -1.842; H 2.477 -0.544 0.848; H 2.229 -1.410 -0.433; H -0.235 0.895 2.532; H 0.480 2.074 1.703; H -1.535 -1.604 1.410; H -0.090 -1.851 1.964; H -0.124 -2.025 -1.681; H 0.542 -0.819 -2.467; O 1.805 -0.278 -3.536; H 2.549 -0.899 -3.538; H 2.168 0.556 -3.150; O 0.690 -1.901 3.501; H 0.923 -2.754 3.897; H 1.538 -1.425 3.338; O 1.437 4.796 -0.919; H 0.616 4.449 -1.342; H 2.143 4.255 -1.310; O 0.680 3.767 1.558; H 1.264 4.132 2.239; H 1.021 4.128 0.703; O -5.629 1.512 0.340; H -4.757 1.766 -0.046; H -5.784 2.163 1.060; O 2.552 2.112 -2.328; H 1.697 2.083 -1.826; H 3.233 1.915 -1.667; O -3.037 -0.765 1.914; H -2.865 -0.125 1.182; H -4.005 -0.952 1.863; O -0.230 -3.631 -0.844; H -0.353 -3.103 -0.021; H 0.629 -4.068 -0.738; O -1.230 0.196 3.779; H -0.647 -0.581 3.894; H -1.976 -0.141 3.231; O 2.645 -0.226 2.596; H 3.381 0.243 3.018; H 1.925 0.439 2.453; O -5.741 -0.966 1.466; H -5.739 -0.061 1.054; H -6.319 -0.889 2.240; O -6.072 3.368 2.392; H -5.643 3.105 3.222; H -7.012 3.444 2.620"}], "run_times": ["a search by a learned potential (OrbMol-v2, with a cheap continuum), with single points by B3LYP-D4 in C-PCM water in PySCF, 3 runs (3 to 22 atoms): 18 to 226 s each on 8 vCPUs (AMD EPYC).", "relaxation of the likeliest forms by B3LYP-D4 in C-PCM water, in PySCF, 4 runs (16 to 22 atoms): 308 to 955 s each on 8 vCPUs (AMD EPYC).", "a search by a learned potential (OrbMol-v2, with a cheap continuum), with single points and forces by B3LYP-D4 in C-PCM water in PySCF (19 atoms): 164 s on 8 vCPUs (AMD EPYC).", "relaxation of the likeliest forms by B3LYP-D4 in C-PCM water, in PySCF, 2 runs (3 to 6 atoms): 17 to 27 s each on 4 vCPUs (AMD EPYC).", "vibrations by B3LYP-D4 in C-PCM water, in PySCF, 2 runs (3 to 6 atoms): 5 to 36 s each on 4 vCPUs (AMD EPYC).", "def2-TZVPD single points in PySCF, in four functionals in SMD water, and in ωB97M-V also in C-PCM and a vacuum, 12 runs (3 to 22 atoms): 11 to 883 s each on 4 vCPUs (AMD EPYC).", "vibrations by B3LYP-D4 in C-PCM water, in PySCF, 5 runs (13 to 19 atoms): 138 to 416 s each on 16 vCPUs (AMD EPYC).", "a search of outer waters by a learned potential (OrbMol-v2, with a cheap continuum), 7 runs (42 to 55 atoms): 415 to 1,092 s each on 32 vCPUs (AMD EPYC, Intel Xeon).", "relaxation with outer waters by B3LYP-D4 in C-PCM water, in PySCF, 7 runs (42 to 55 atoms): 591 to 2,362 s each on 16 vCPUs (AMD EPYC, Intel Xeon).", "vibrations with outer waters by B3LYP-D4 in C-PCM water, in PySCF, 12 runs (42 to 55 atoms): 1,340 to 2,474 s each on 32 vCPUs (AMD EPYC, Intel Xeon).", "def2-TZVPD single points in PySCF, in three functionals in SMD water, 6 runs (42 to 55 atoms): 539 to 1,275 s each on 16 vCPUs (AMD EPYC, Intel Xeon).", "a search by a learned potential (OrbMol-v2, with a cheap continuum), with single points by B3LYP-D4 in C-PCM water in PySCF (22 atoms): 231 s on 16 vCPUs (AMD EPYC).", "a search by a learned potential (OrbMol-v2, with a cheap continuum), with single points and forces by B3LYP-D4 in C-PCM water in PySCF, 2 runs (22 atoms): 307 to 484 s each on 16 vCPUs (AMD EPYC, Intel Xeon).", "def2-TZVPD single points in PySCF, in three functionals in SMD water (55 atoms): 952 s on 32 vCPUs (AMD EPYC)."]}